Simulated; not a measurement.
{"formula": "Cd(OH)Br", "space_group": "P6_3mc", "property": "refractive index and optical absorption", "method": {"name": "r²SCAN+rVV10 by independent particles, moved to HSE06's gap, without excitons, local fields, phonons or spin–orbit coupling", "program": "dft", "known_error": "In our tests on 54 crystals with direct gaps over 1.2 eV, it missed the refractive index measured below the gap by 3% on average, while Abbe numbers were about a quarter too high, and absorption near the edge was often only half the measured."}, "notes": ["Local fields would lower the index and the absorption most for light polarised perpendicular to its layers. In our tests on four layered semiconductors, that index less the one within the layers was 0.2 to 0.6 too high, so a large birefringence may be half the real one, and a small one many times too small or of the wrong sign.", "The onsets share the error of HSE06's gap. In our tests on 31 oxides and halides of Zn, Cd, Ga, In, Ge, Sn or Sb, HSE06's gap was nearly always narrower than the measured one, by 0.55 eV on average.", "The remaining notes are on the crystal's structure and ground state.", "The gap of an oxide of Zn, Cd, In or tetravalent Sn in r²SCAN+rVV10 is often half the real one."], "caution": "Some of these results are doubtful; see the notes after them.", "structure": {"cell": {"a": 3.753, "c": 10.493}, "sites": [["Cd", "2b", "1/3", "2/3", 0], ["O", "2a", 0, 0, 0.0702], ["H", "2a", 0, 0, 0.1627], ["Br", "2b", "1/3", "2/3", 0.324]], "relaxed_in": "r²SCAN+rVV10", "starting_structure": "a calculated one, made by putting other elements into a structure from the Materials Project or the Crystallography Open Database and relaxing it with the learned potential PET-OMat"}, "values": {"refractive_index_at_long_wavelengths": 1.95, "electronic_permittivity": 3.79, "refractive_index_at_589_nm": 2.0, "refractive_index_at_589_nm_by_polarisation": {"across c": 2.0, "along c": 1.99}, "birefringence_at_long_wavelengths": 0.002, "birefringence_at_589_nm": 0.009, "abbe_number": 24, "onset_of_direct_absorption_at_1_per_μm_eV": 3.07, "onset_above_band_gap_eV": 0.17, "onset_of_direct_absorption_at_10_per_μm_eV": 4.93, "direct_absorption_at_589_nm_per_μm": 0, "efficiency_of_an_ideal_solar_cell_0.5_μm_thick_by_direct_absorption_percent": 3.7}, "ground_state": {"method": "r²SCAN+rVV10", "program": "dft", "energy_above_hull_meV_per_atom": 17, "magnetic_order": "none"}, "notes_on_the_results": {"notes": ["Every transition is moved up by 0.74 eV, which makes the least direct gap 2.90 eV, as in HSE06. That is also its band gap.", "The transition across r²SCAN+rVV10's least direct gap, at Γ, is forbidden or nearly so: its Kane energy 2|p|²/m is under 0.01 eV. The first transition at that point whose mean Kane energy is 1 eV or more lies 0.03 eV higher.", "Some polarisation reaches 1 per μm at 2.99 eV, and at 4.34 eV all of them do, a spread of 1.34 eV. By axis, it is first reached at 2.99 eV across c and 4.34 eV along c.", "Up to 10 eV, the mean ε₂, smoothed by 0.1 eV, has peaks of 3.5 at 6.8 eV and 5.7 at 8.5 eV.", "Sunlight (AM1.5G) offers 2.5 mA/cm² above the band gap of 2.90 eV, of which a film 500 nm thick on a mirror, with no reflection at its front, absorbs 1.5. With only the radiative loss of a perfect absorber with that gap, a film's efficiency would be 3.7%.", "Spin–orbit coupling, which is left out, narrows the least direct gap by 0.18 eV, and may move the onsets by as much. The Abbe number would be lower, with the edge so near to blue light.", "The remaining notes are on the crystal's structure and ground state.", "The crystal lies 17 meV per atom above another structure of this formula, one from our own calculations in space group P2_1/c."]}, "run_times": {"this_property": ["HSE06 single point with band energies (8 atoms, 108 k-points, bands at 4 k-points): 43 s on 16 vCPUs (Intel Xeon).", "r²SCAN+rVV10 single point with independent-particle optics (8 atoms, 192 k-points, 61 bands, k·p interpolation between the k-points): 32 s on 4 vCPUs (Intel Xeon).", "r²SCAN+rVV10 single point with independent-particle optics (8 atoms, 192 k-points, 1 k-point for the optics, 13 empty bands): 15 s on 4 vCPUs (Intel Xeon).", "Together these used 15 vCPU-minutes."]}}